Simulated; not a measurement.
{"formula": "HoBi", "space_group": "Fm-3m", "property": "Raman spectrum", "method": {"name": "harmonic modes at Γ, from force constants by displacements in r²SCAN+rVV10", "program": "Our DFT code, with our own scripts for the modes and their symmetries", "known_error": "In our tests on 8 metals, half of 23 measured Raman lines were met within 2.1%, but three were 13 to 15% off."}, "notes": ["The k-points can move a metal's low modes far: in our tests a denser mesh raised one by half in one metal, and made a large imaginary one real in another.", "The vibrations are calculated without spin–orbit coupling, which can shift them with such heavy atoms.", "Our tests of these vibrations against measurement had no crystal with a partly filled 4f shell in the core.", "The remaining notes are on the crystal's structure and ground state.", "Ho is calculated as trivalent, with its 4f electrons held in the core, so their moment and levels are left out. Its PAW file is pslibrary's, regenerated with an added f projector that was set by agreement with VASP.", "The ground state's values with spin–orbit coupling are our DFT code's without it, plus the changes that VASP finds in r²SCAN, since our DFT code can't add it with our PAW files that hold 4f electrons in the core."], "values": {"lines_allowed_by_symmetry": 0, "strongest_line_cm-1": null, "strongest_line_percent_of_area": null, "strongest_line_efficiency_1e-9_per_cm_per_sr": 0, "total_efficiency_1e-9_per_cm_per_sr": 0, "lines": [], "optical_modes_by_where_symmetry_allows_them": {"infrared": "T1u"}}, "structure": {"cell": {"a": 6.24}, "sites": [["Ho", "4a", 0, 0, 0], ["Bi", "4b", 0.5, 0.5, 0.5]], "relaxed_in": "r²SCAN+rVV10", "starting_structure": "a measured one from the Crystallography Open Database"}, "ground_state": {"method": "r²SCAN+rVV10", "program": "our DFT code", "energy_above_hull_meV_per_atom": 0, "magnetic_order_without_4f_moments": "none"}, "notes_on_the_results": {"notes": ["There is no first-order Raman line. Weaker scattering by pairs of phonons isn't calculated.", "A separate calculation of its harmonic spectrum, by frozen waves, found no imaginary mode at its own wavevectors."]}, "run_times": {"this_property": ["Our DFT code, r²SCAN+rVV10 finite-difference Γ-point phonons with their ground state (2 atoms, 15×15×15 k-mesh): 14 s on 16 vCPUs (Intel Xeon)."]}}